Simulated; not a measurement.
{"formula": "V4CrAl", "space_group": "P2/m", "property": "relaxed structure and formation energy", "method": {"name": "r²SCAN", "program": "dft", "known_error": "On magnetic metals in our tests, it missed measured formation enthalpies by 0.08 eV per atom and volumes by 2% on average. Its competing phases and elements may have used any of our builds. Put on one zero, their energies agreed within 0.13 meV per atom in nine of ten, but about one magnetic run in fifty ended in another state."}, "notes": ["A learned potential took the relaxation's first steps, and DFT finished it. No distortion of lower symmetry was looked for, except any that an order of spins or orbitals brings, so the crystal may be unstable against one.", "The hull is built from a list of measured and predicted phases of these elements, in the same method. Most of those were relaxed by a learned potential and then loosely by DFT, which in a few left the potential's cell as it was.", "In our tests the cohesive energies of 22 transition metals missed by 0.4 eV per atom on average, and a compound carries its elements' errors in proportion.", "The states at the Fermi level are averaged over about 0.1 eV.", "A label such as V1 counts that element's sites, in the structure's order.", "The formation energy is relative to bcc V, antiferromagnetic bcc Cr and fcc Al.", "Our list of phases has no other structure of this formula, so none was compared.", "r²SCAN puts the magnetic metals Cr, Fe and Co too low in energy beside many of their compounds, so one that has been made can seem unstable, most of all where that element is among its competing phases. In our tests, the formation energies of CoSb, Co₂P, Zr₂Co, HfCo₂, FeGe, FeSi and Cr₃Si lay about 0.1 to 0.2 eV per atom above measured ones, but those of Pt's alloys with Cr or Fe (CrPt₃, FePt, FePt₃ and Fe₃Pt) lay about as far below.", "r²SCAN can give a metal moments that are too large, or that the real one lacks, and can choose the wrong order."], "structure": {"cell": {"a": 2.543, "b": 4.261, "c": 7.457, "beta": 90.31}, "sites": [["V", "2m", 0.3658, 0, 0.3232], ["V", "2n", 0.3269, 0.5, 0.8385], ["Cr", "1a", 0, 0, 0], ["Al", "1f", 0, 0.5, 0.5]], "relaxed_in": "r²SCAN", "before_relaxation": {"source": "a calculated one from the Alexandria database", "space_group": "P2/m", "cell": {"a": 2.572, "b": 4.219, "c": 7.415, "beta": 90.81}, "sites": [["V", "2m", 0.3532, 0, 0.3207], ["V", "2n", 0.3146, 0.5, 0.8408], ["Cr", "1a", 0, 0, 0], ["Al", "1f", 0, 0.5, 0.5]]}}, "values": {"formation_energy_eV_per_atom": -0.06, "energy_above_hull_meV_per_atom": 125, "cohesive_energy_eV_per_atom": 4.35, "band_gap_eV": 0.0, "states_at_fermi_level_per_eV_per_atom": 0.79, "unenhanced_sommerfeld_coefficient_mJ_per_K2_per_mol_of_atoms": 1.85, "density_g_per_cm3": 5.81, "volume_Å3_per_atom": 13.47, "magnetic_order": "antiferromagnetic", "kind_of_order_is_decided_in_this_method": true, "net_moment_μB_per_formula_unit": 0.0, "dimensions_of_bonding": 3, "is_polar": false, "nearest_neighbours_Å": {"Al–Al": 2.54, "Cr–Cr": 2.54, "V–V": 2.54}, "neighbours": {"V1": "8 V at 2.54 to 3.24 Å, 2 Cr at 2.58 and 2.91 Å and 4 Al (2 at 2.68 and 2 at 2.98 Å)", "V2": "8 V (5 at 2.54 to 2.57 and 3 at 2.93 to 3.01 Å), 4 Cr (2 at 2.59 and 2 at 2.98 Å) and 1 Al at 2.65 Å", "Cr": "2 Cr at 2.54 Å and 12 V (6 at 2.58 to 2.59 and 6 at 2.91 to 2.98 Å)", "Al": "2 Al at 2.54 Å and 12 V at 2.65 to 3.06 Å"}, "lowest_mixture_of_other_formulas": [{"formula": "V3Al", "space_group": "Fm-3m", "share_of_atoms": 0.667, "formation_energy_eV_per_atom": -0.278, "structure_is_from": "our own calculations"}, {"formula": "Cr", "share_of_atoms": 0.167}, {"formula": "V", "share_of_atoms": 0.167}], "energy_above_that_mixture_meV_per_atom": 125}, "run_times": {"relaxation_and_ground_state": ["The learned potential PET-OMat, first guess at the structure, which DFT may not use (6 atoms): 11 s on 4 vCPUs (AMD EPYC).", "r²SCAN single point, 6 runs (6 atoms, spin-polarised): from 33 s (112 k-points) to 2.9 min (392 k-points, light settings) on 4 vCPUs (Intel Xeon), summing to 12 min.", "r²SCAN relaxation, 3 runs (spin-polarised): from 33 s (6 atoms, 504 k-points, 9 steps) to 55 s (12 atoms, 240 k-points, 7 steps) on 16 vCPUs (Intel Xeon), summing to 2.1 min.", "r²SCAN single point, 21 runs (6 atoms, light settings): from 13 s (392 k-points) to 46 s (392 k-points, spin-polarised) on 4 vCPUs (Intel Xeon), summing to 9.8 min.", "r²SCAN single point, 35 runs (spin-polarised): from 9 s (12 atoms, 196 k-points, light settings) to 47 s (12 atoms, 600 k-points) on 16 vCPUs (Intel Xeon), summing to 10 min.", "r²SCAN single point with band energies (12 atoms, 600 k-points, bands at 449 k-points, spin-polarised): 56 s on 16 vCPUs (Intel Xeon).", "Together these used 5.0 vCPU-hours."]}}